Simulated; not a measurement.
{"formula": "Ta6RuGa", "space_group": "Pm-3", "property": "plasma frequency and Fermi velocity", "method": {"name": "r²SCAN", "program": "The DFT code and BoltzTraP2 26.3.1", "known_error": "In our tests on 28 metals, its plasma frequencies missed the measured ones by 13% in the median and were mostly too high, most of all in the magnets Fe and FeSn, at 1.7 and 2.6 times the measured."}, "notes": ["BoltzTraP2 interpolated the bands from 238 irreducible k-points. The sums over the Fermi surface are at 300 K, without spin–orbit coupling. The plasma frequency is Drude's, unscreened. All electrons are taken to have one mean free path λ, which isn't calculated. Correlations that make electrons heavier are left out."], "structure": {"cell": {"a": 5.144}, "sites": [["Ta", "6f", 0.2467, 0, 0.5], ["Ru", "1a", 0, 0, 0], ["Ga", "1b", 0.5, 0.5, 0.5]], "relaxed_in": "r²SCAN", "starting_structure": "a calculated one from the Alexandria database"}, "values": {"plasma_frequency_eV": 4.03, "rms_fermi_velocity_1e5_m_per_s": 4.32, "resistivity_times_mean_free_path_1e-16_ohm_m2": 13.5}, "ground_state": {"method": "r²SCAN", "program": "dft", "energy_above_hull_meV_per_atom": 43, "magnetic_order": "none"}, "notes_on_the_results": {"notes": ["On their own k-mesh, these sums have 0.57 states per eV and atom at the Fermi level."]}, "run_times": {"this_property": ["r²SCAN single point with band energies, 2 runs (8 atoms, 432 k-points): 19 s (bands at 45 k-points) and 24 s (bands at 90 k-points) on 4 vCPUs (Intel Xeon).", "r²SCAN single point with band energies, 3 runs (8 atoms, 432 k-points): from 6 s (bands at 238 k-points) to 8 s (bands at 320 k-points) on 16 vCPUs (AMD EPYC), summing to 22 s.", "BoltzTraP2, band interpolation and Boltzmann transport, 3 runs (8 atoms): from 4 s (4 bands, 45 irreducible k-points) to 5 s (5 bands, 90 irreducible k-points) on 4 vCPUs (Intel Xeon), summing to 13 s.", "Together these used 9.6 vCPU-minutes."]}}